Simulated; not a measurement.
{"formula": "Ba8ZnSn2", "space_group": "C2/m", "property": "Bader charges", "method": {"name": "r²SCAN, with Bader's analysis of the density", "program": "our DFT code", "known_error": "In our tests on over 100 crystals, our DFT code's and VASP's mean charges of an element differed by 0.01 e in the median, and by about 0.3 e at most, in perchlorates, where our DFT code's match a calculation with all the electrons."}, "notes": ["Sites are numbered by element in the order of the structure's list, and are given only where an element's atoms differ by 0.05 e or more.", "A Bader charge is not an oxidation state: in a salt it's usually smaller, and in an alloy it also counts how the atoms share the space.", "Our own script averages the atoms' charges, and gives any maximum of the density on a bond between two like atoms of a non-metal or metalloid to those atoms.", "Electrons between the atoms, as in an electride, count as an atom's unless the density has a maximum there.", "The values leave out spin–orbit coupling.", "The remaining notes are on the crystal's structure and ground state.", "r²SCAN can give a metal moments that are too large, or that the real one lacks, and can choose the wrong order."], "values": {"mean_charges_e": {"Ba": 0.82, "Zn": -2.08, "Sn": -2.24}, "charges_of_unlike_sites_e": {"Ba1": 0.67, "Ba2": 0.99, "Ba3": 0.89, "Ba4": 0.73}, "mean_basin_volumes_Å3": {"Ba": 40.2, "Zn": 58.4, "Sn": 63.0}}, "structure": {"cell": {"a": 21.744, "b": 5.883, "c": 8.126, "beta": 103.39}, "sites": [["Ba", "4i", 0.0918, 0, 0.4415], ["Ba", "4i", 0.1589, 0, 0.9581], ["Ba", "4i", 0.2898, 0, 0.6934], ["Ba", "4i", 0.4684, 0, 0.2041], ["Zn", "2a", 0, 0, 0], ["Sn", "4i", 0.3076, 0, 0.2753]], "relaxed_in": "r²SCAN", "starting_structure": "a calculated one from the Alexandria database"}, "ground_state": {"method": "r²SCAN", "program": "our DFT code", "energy_above_hull_meV_per_atom": 42, "magnetic_order": "antiferromagnetic"}, "run_times": {"this_property": ["Our DFT code, r²SCAN single point with Bader charges, 2 runs (22 atoms, 100 k-points, spin-polarised): 5.3 to 11 min each on 16 vCPUs (AMD EPYC)."]}}